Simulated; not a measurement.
{"formula": "Ba6AsP3", "space_group": "R3", "property": "large polarons", "method": {"name": "r²SCAN+rVV10, by Fröhlich's model and Feynman's solution of it, from the band masses, the Born charges and the vibrations at Γ, with the response to a field in r²SCAN", "program": "dft", "known_error": "In our tests on six simple semiconductors and halides, the electrons' coupling lay within 20% of the value that follows from measurements in five (listed by Devreese, arXiv:cond-mat/0004497) and was half of it in CuCl (whose measured phonon we took from memory), and holes, edges of d or f bands and compounds of Pb, Bi or Po weren't tested."}, "notes": ["Spin–orbit coupling is left out. Where an edge is made of the levels of As, other than s levels, it can change that carrier's mass severalfold, and the other values change with the mass.", "Masses are in electron masses, at the polar phonons' energy from each band edge, and α is the Fröhlich coupling. The model leaves out short-range forces, which can trap a carrier whatever its α.", "Here k is in the reciprocal vectors of the cell that is given."], "caution": "Some of these results are doubtful; see the notes after them.", "values": {"electron_frohlich_coupling": 0.939, "electron_polaron_binding_meV": 25, "electron_polaron_mass_m_e": 0.34, "hole_frohlich_coupling": null, "hole_polaron_binding_meV": null, "hole_polaron_mass_m_e": null, "mean_longitudinal_polar_phonon_meV": 26}, "structure": {"cell": {"a": 8.194, "c": 21.343}, "sites": [["Ba", "9b", 0.0035, 0.7058, 0], ["Ba", "9b", 0.0102, 0.2955, 0.5011], ["As", "3a", 0, 0, 0.1093], ["P", "3a", 0, 0, 0.396], ["P", "3a", 0, 0, 0.6068], ["P", "3a", 0, 0, 0.8975]], "relaxed_in": "r²SCAN+rVV10", "starting_structure": "a calculated one from the Alexandria database"}, "ground_state": {"method": "r²SCAN+rVV10", "program": "dft", "energy_above_hull_meV_per_atom": 70, "magnetic_order": "none"}, "notes_on_the_results": {"notes": ["ε∞ is 6.65 and ε₀ is 13.6, and 1/ε∞ − 1/ε₀, as a mean over directions, is 0.0759. The longitudinal polar modes that screen most lie between 17 and 30 meV.", "Electrons, at Γ: the conductivity mass is 0.29, and α uses ⟨√m⟩² = 0.29. Summed over the polar modes, α is 0.94, and with a mean phonon of 26 meV the length √(ħ/2mω) is 22.4 Å. The polaron is bound by 25.0 meV, and its mass is 0.34.", "Holes, at the zone-boundary point k = (0, 0.5, 1): the conductivity mass is 1.7, and α uses ⟨√m⟩² = 1.8. Summed over the polar modes, α is 2.37, and with a mean phonon of 26 meV the length √(ħ/2mω) is 9.0 Å. The polaron is bound by 63.6 meV, and its mass is 3.3. With the band's anisotropy, the coupling adds to the polaron's mass, to first order, as α = 3.21 would in a round band. By direction and band, the masses run from about 0.76 to 24 or more, so one mass stands for them only roughly. The conductivity mass and the polaron's mass are unsure, since they depend on how the band is interpolated and averaged between the calculated directions. The band is no ellipsoid, and by a rough estimate its warping could change the polaron's mass by over a fifth. None of these numbers for the holes counts as a value, since in r²SCAN+rVV10 another valley, or a flat stretch of the band, lies within 0.05 eV of their edge, and the model leaves that out.", "Each band within 0.12 eV of an edge is calculated out to 0.4 Å⁻¹ from it, and interpolated smoothly between the calculated directions. The conductivity mass is from the carriers' mean squared speed in those bands, by Boltzmann's weights. Their kT is set to two fifths of the phonons' energy, so that a parabolic band's current would be carried at that energy.", "For the coupling and the range of masses, a band is taken as a parabola in each direction, which understates α and the polaron's mass where it flattens further out. Where it doesn't reach the phonons' energy, the parabola is fitted where it comes nearest to that, and is rough. In the coupling, a split-off band counts by its Boltzmann factor at 300 K, or is left out if it's over 0.04 eV away and flat in some direction. A polaron's mass is the conductivity mass times the factor that Feynman's whole solution gives for the ellipsoid that best fits its band.", "With so narrow a calculated gap, ε∞ and a light band's mass can be far off, and the polarons' values with them.", "The remaining notes are on the crystal's structure and ground state.", "At its size, the gap in r²SCAN+rVV10 is typically 20 to 40% too narrow, by our tests, and can be under half the real one."]}, "run_times": {"this_property": ["r²SCAN+rVV10 finite-difference Γ-point phonons with their ground state (10 atoms, 4×4×4 k-mesh): 3.0 min on 16 vCPUs (Intel Xeon).", "r²SCAN DFPT permittivity and Born charges with their ground state (10 atoms, 4×4×4 k-mesh, further k-points of its own for the field's response): 38 s on 16 vCPUs (AMD EPYC).", "r²SCAN+rVV10 single point with band energies, 2 runs (10 atoms, 3×3×3 k-mesh): 20 s (bands at 77 k-points) and 28 s (bands at 189 k-points) on 16 vCPUs (Intel Xeon).", "Together these used 70 vCPU-minutes."]}}